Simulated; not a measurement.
{"formula": "ScTi5Fe6", "space_group": "Immm", "property": "optical response and colour of a metal", "method": {"name": "r²SCAN", "program": "dft", "known_error": "In our tests on 21 metals, its reflectance near 633 nm missed the measured one by 4 percentage points in the median, but by 19 to 28 in copper, TiN and AuAl₂, and in an earlier test by 38 in VN."}, "notes": ["The spectrum is that of independent particles, without local fields or spin–orbit coupling. The free electrons' damping isn't calculated, but taken as 0.1 eV. The transitions between bands are smeared by 0.1 eV, and their lifetimes, which would smooth peaks and dips, are left out.", "A reflectance is a flat surface's at normal incidence, and the colour is that of its mirror reflection in daylight. They and ε are means over polarisations. The film is free-standing and has that mean ε, and the sunlight is AM1.5G. The sphere is far smaller than the wavelength, and a value for a range is a mean over photon energy.", "The lowest plasmon is taken as the first energy at which ε₁ rises through zero with an ε₂ under 2, or under 5 if that zero is sharp. The strongest peak of energy loss can lie far higher. Over 8 eV ε₁ often grazes zero, so the plasmon can be many eV wide, and another zero could have counted. Its energy hasn't been tested against measurement.", "The remaining notes are on the crystal's structure and ground state.", "r²SCAN puts the magnetic metals Cr, Fe and Co too low in energy beside many of their compounds, so one that has been made can seem unstable, most of all where that element is among its competing phases."], "values": {"unscreened_plasma_energy_of_free_electrons_eV": 4.05, "least_unscreened_plasma_energy_over_polarisations_eV": 3.82, "polarisation_of_plasmon_and_onset": "none, as they are those of the mean ε", "lowest_plasmon_eV": 10.22, "interband_onset_eV": null, "reflectance_percent": {"450 nm": 59, "550 nm": 59, "633 nm": 59, "650 nm": 59}, "permittivity_at_633_nm": {"ε1": 19, "ε2": 37}, "interband_ε2": {"0.5 eV": 7.3, "0.75 eV": 3.2, "1 eV": 12, "1.25 eV": 21, "1.5 eV": 23, "2 eV": 37, "3 eV": 32, "5 eV": 11}, "colour_CIELAB": {"L*": 81, "a*": 1, "b*": 0, "C*": 1}, "sunlight_absorbed_by_an_opaque_piece_percent": 45, "daylight_through_a_10_nm_film_percent": 11, "width_of_hyperbolic_range_eV": 0.0, "absorption_of_a_small_sphere_in_water_um2_per_um3": {"400 to 700 nm": 6.9, "700 to 1350 nm": 2.3}, "mean_interband_ε2_from_800_to_2500_nm": 13}, "structure": {"cell": {"a": 4.188, "b": 5.929, "c": 12.562}, "sites": [["Sc", "2a", 0, 0, 0], ["Ti", "2d", 0.5, 0, 0.5], ["Ti", "4i", 0, 0, 0.3339], ["Ti", "4j", 0.5, 0, 0.1683], ["Fe", "4h", 0, 0.2405, 0.5], ["Fe", "8l", 0, 0.2546, 0.1702]], "relaxed_in": "r²SCAN", "starting_structure": "a calculated one from the Alexandria database"}, "ground_state": {"method": "r²SCAN", "program": "dft", "energy_above_hull_meV_per_atom": 55, "magnetic_order": "none"}, "notes_on_the_results": {"notes": ["The free electrons' plasma energy is 4.05 eV (4.2 along a, 4.2 along b and 3.8 along c). The mean ε₁ first rises through zero at 0.71 eV, but with an ε₂ of 7.5 that is too damped to count as a plasmon. The lowest zero that is sharp, or has little loss, is the plasmon at 10.22 eV.", "Up to 8 eV, the mean ε₂ of the transitions between bands has local peaks of 37 at 2.0 eV and 22 at 4.2 eV. It is already over 1 at 0.3 eV, the lowest energy that is looked at, so no onset is given. A clear window, in which it stays under 1 just above the plasmon, is looked for only where the plasmon lies under 5 eV.", "Between 0.5 and 5 eV, a small sphere of it in water absorbs with its most prominent peak at 0.69 eV, where its cross-section for each volume is 9.3 μm² per μm³ and ε is −2.9 + 7.9i for the polarisation that absorbs most. By 5 eV that cross-section has risen further, to 35. The sphere's plasmon needs ε₁ near −3.5 and a small ε₂."]}, "run_times": {"this_property": ["r²SCAN single point with independent-particle optics (12 atoms, 432 k-points, 194 bands, k·p interpolation between the k-points): 2.6 min on 4 vCPUs (AMD EPYC)."]}}